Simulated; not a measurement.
{"formula": "K2CrHf2Se6", "space_group": "C2/m", "property": "Bader charges", "method": {"name": "r²SCAN+rVV10, with Bader's analysis of the density", "program": "our DFT code", "known_error": "In our tests on over 100 crystals, our DFT code's and VASP's mean charges of an element differed by 0.01 e in the median, and by about 0.3 e at most, in perchlorates, where our DFT code's match a calculation with all the electrons."}, "notes": ["A Bader charge is not an oxidation state: in a salt it's usually smaller, and in an alloy it also counts how the atoms share the space.", "Our own script averages the atoms' charges, and gives any maximum of the density on a bond between two like atoms of a non-metal or metalloid to those atoms.", "The values leave out spin–orbit coupling.", "The remaining notes are on the crystal's structure and ground state.", "Without a U, the gap in r²SCAN+rVV10 of a compound with moments on an open d shell can be several times too narrow.", "r²SCAN+rVV10 can choose the wrong magnetic order, or give one to a crystal that really has none.", "r²SCAN puts the magnetic metals Cr, Fe and Co too low in energy beside many of their compounds, so this crystal's energy above the hull may be too high."], "structure": {"cell": {"a": 6.616, "b": 11.56, "c": 8.02, "beta": 105.7}, "sites": [["K", "4g", 0, 0.1621, 0], ["Cr", "2c", 0, 0, 0.5], ["Hf", "4h", 0, 0.3288, 0.5], ["Se", "4i", 0.2661, 0, 0.3132], ["Se", "8j", 0.2396, 0.1672, 0.6988]], "relaxed_in": "r²SCAN+rVV10", "starting_structure": "a calculated one from the Alexandria database"}, "values": {"mean_charges_e": {"K": 0.81, "Cr": 1.17, "Hf": 2.11, "Se": -1.17}, "mean_basin_volumes_Å3": {"K": 21.7, "Cr": 12.3, "Hf": 13.2, "Se": 34.5}}, "ground_state": {"method": "r²SCAN+rVV10", "program": "our DFT code", "energy_above_hull_meV_per_atom": 3, "magnetic_order": "antiferromagnetic"}, "notes_on_the_results": {"notes": ["The basins leave out 2% of the cell, where the density is under 0.001 electrons per bohr³."]}, "run_times": {"this_property": ["Our DFT code, r²SCAN+rVV10 single point with Bader charges (22 atoms, 80 k-points, spin-polarised): 53 s on 16 vCPUs (AMD EPYC)."]}}